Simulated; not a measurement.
{"material": "amorphous SiO₂/largely crystalline HfO₂ with an oxide layer of 75% La and 25% Ba", "family": "dipole layers between amorphous silica and largely crystalline hafnia", "design": {"dopant": "La", "codopant": "Ba", "share": 25}, "added_cations_1e14_per_cm2": {"Ba": 1.81, "La": 5.44}, "method": "Learned potentials made this structure. NEP89 quenched the two films, and PET-MAD relaxed them, and then, with every mass set to 25 u, melted the middle of the stack at 5000 K, held it at 3200 K for 4.5 ps, cooled it to 1400 K in 9 ps and then to 100 K, and relaxed it. r²SCAN at 500 eV (PAW, Γ point, dipole correction) then relaxed it for up to 12 steps, towards 0.12 eV/Å. Atoms tagged 0 stayed where the potentials put them, and those tagged 2 moved as one body. The undoped stacks' and crystalline oxides' values were calculated beforehand in the DFT code, with the same PAW files. A threshold shift is the vacuum step of a blank, which is the same stack with a layer of HfO₂, less this stack's.", "check_against_measurements": "This method missed its check: for six elements, differences between mean shifts were 0.32 V off, where 0.25 was allowed and predicting no change gives 0.44. That supports a large change's direction, and not its size. The other quantities are unchecked. No measured shift was compared for Ba.", "limits": "There is no silicon channel, gate metal or fixed charge, and the layer was put at the interface by hand. The potentials have no explicit long-range electrostatics. PET-MAD's energies favour large dipoles more than r²SCAN's do, so it probably exaggerates differences between layers. The slab's free faces can set its gap. The melt's height is fixed by an assumed volume for each oxide, which the added thickness mostly repeats.", "note": "This is one small glass. Its step scatters from glass to glass by 0.6 to 1.2 V, depending on the layer, so only the mean of many is a prediction. A state's shares are as the DFT code divides it among the atoms, and another division would give other shares.", "zero_of_the_shifts": "The blank only adds HfO₂ to HfO₂, which should shift nothing, yet its vacuum step lies 0.26 ± 0.05 V from that of the stack with no layer, for an unknown cause. So the zero of these shifts is unsure by about that much, and those from the blank were mostly more negative than the measured ones.", "threshold_shift_of_all_cells_V": {"mean": -0.888, "standard_error": 0.074, "cells": 128, "mean_from_the_stack_with_no_layer": -0.624}, "r2SCAN": {"vacuum_step_hafnia_less_silica_eV": -1.01, "slab_gap_eV": 4.324, "highest_filled_state_shares": {"O": 0.95, "Si": 0.0, "Hf": 0.04, "La": 0.0, "Ba": 0.0}, "lowest_empty_state_shares": {"O": 0.41, "Si": 0.0, "Hf": 0.5, "La": 0.08, "Ba": 0.01}, "threshold_shift_V": -0.405, "largest_force_left_eV_per_angstrom": 0.12, "dopants": {"Ba": {"effective_coordination_number": 6.57, "oxygen_bond_angstrom": 2.782, "share_of_its_oxygens_on_Si": 0.35, "share_of_its_oxygens_on_Hf": 0.76}, "La": {"effective_coordination_number": 5.17, "oxygen_bond_angstrom": 2.422, "share_of_its_oxygens_on_Si": 0.48, "share_of_its_oxygens_on_Hf": 0.59}}, "Si_O_Si_bridges": 42, "oxygens_on_one_Si": 12, "O_O_bonds": 0}, "structure_from_the_learned_potentials": {"cell_angstrom": [10.5, 10.5, 29.0], "elements": "O O O O O Si Si O Si Si Si O Si Si O O O Si O Si Si O O Si Si Si O O O O O Si O O O O O O O O Si O O O Si O O O O O O O O Si O O O Si Si O Si Si Si O Si O Si O O O O O Hf O O O Hf O Hf O O O O O O O Hf O O O Hf Hf O O O O Hf O O O O O O Hf Hf O Hf O Hf O O Hf O O Hf Hf O O Hf O Hf O Hf O Hf O Hf O O Hf O Hf O O Hf O O O O O O O Hf Hf O La La Ba O La O La O O La O O La O O O O Ba", "tags": "1010110000001111001011010011000100110011101000010101110010110100101101102112222212121122122122212121111111122221112221122112111222121212212112111111111111111111111", "positions_angstrom": [[2.888, 7.826, 10.917], [6.463, 9.793, 5.027], [8.676, 7.541, 10.087], [7.145, 3.904, 5.408], [6.58, 4.384, 12.224], [9.071, 0.974, 8.646], [5.062, 9.721, 5.865], [4.737, 3.018, 5.951], [2.286, 0.317, 5.945], [1.471, 7.931, 7.214], [6.609, 5.971, 8.3], [3.157, 4.156, 7.681], [3.068, 6.219, 11.127], [9.498, 6.376, 10.894], [1.3, 8.197, 8.799], [2.447, 5.731, 12.499], [5.326, 6.929, 7.926], [5.747, 4.28, 6.143], [4.687, 6.05, 11.352], [3.699, 2.698, 7.141], [1.382, 8.3, 10.421], [4.969, 3.632, 10.326], [3.79, 0.089, 5.309], [5.773, 4.884, 10.962], [8.681, 3.822, 5.976], [6.807, 9.943, 8.294], [9.241, 10.22, 9.704], [3.099, 10.47, 13.566], [4.597, 8.189, 5.755], [6.177, 4.528, 7.694], [0.676, 4.201, 8.32], [4.066, 2.352, 9.947], [8.748, 3.639, 7.596], [8.982, 10.395, 5.088], [8.434, 9.359, 12.025], [6.717, 5.667, 9.873], [1.889, 9.407, 6.656], [8.011, 6.479, 7.579], [9.596, 2.285, 9.529], [7.467, 0.966, 8.421], [2.167, 4.196, 8.949], [4.516, 2.015, 8.36], [8.988, 6.163, 12.406], [9.978, 0.842, 7.304], [9.97, 1.032, 5.688], [5.452, 10.163, 7.404], [8.366, 7.775, 5.265], [2.486, 2.858, 9.846], [2.732, 6.909, 6.961], [5.462, 1.163, 13.451], [0.962, 0.732, 5.08], [1.015, 9.698, 11.07], [3.16, 2.562, 13.311], [1.818, 9.975, 14.503], [9.45, 2.54, 5.329], [2.49, 1.681, 6.818], [8.158, 1.226, 13.751], [7.912, 9.303, 5.606], [3.941, 1.262, 12.859], [6.808, 9.267, 9.748], [9.066, 6.73, 6.32], [8.285, 9.049, 10.465], [4.341, 6.862, 6.616], [4.889, 5.607, 5.711], [6.728, 0.72, 14.369], [9.337, 5.275, 5.638], [9.704, 3.835, 8.9], [4.097, 1.252, 11.177], [0.046, 7.358, 6.65], [2.518, 5.494, 9.799], [9.398, 4.95, 10.033], [7.828, 9.237, 7.24], [9.714, 9.421, 22.433], [1.956, 8.374, 14.648], [10.299, 6.248, 15.153], [0.327, 0.671, 22.154], [7.046, 7.671, 23.524], [5.894, 2.421, 23.963], [4.455, 2.419, 22.444], [3.086, 9.412, 23.906], [2.584, 0.222, 19.004], [0.642, 5.921, 23.969], [0.89, 5.555, 17.504], [5.895, 5.924, 23.963], [10.381, 3.343, 15.519], [9.585, 9.418, 20.385], [7.047, 4.172, 23.529], [3.085, 5.916, 23.917], [7.3, 6.274, 19.789], [0.328, 4.169, 22.157], [9.712, 2.421, 22.436], [8.989, 7.635, 19.462], [3.049, 0.669, 21.958], [5.575, 4.169, 22.148], [3.086, 2.412, 23.922], [7.472, 8.952, 18.966], [9.713, 5.921, 22.432], [4.267, 2.341, 20.341], [0.643, 2.418, 23.973], [7.673, 4.271, 15.881], [7.479, 0.969, 18.248], [5.674, 4.718, 17.533], [6.846, 1.397, 15.897], [4.66, 4.048, 19.254], [6.82, 6.1, 16.608], [6.697, 3.404, 19.527], [8.836, 0.627, 19.67], [5.576, 7.667, 22.138], [4.458, 5.917, 22.443], [3.052, 7.657, 21.958], [8.334, 2.425, 23.901], [5.782, 7.639, 19.532], [5.03, 10.214, 17.494], [4.534, 6.087, 20.086], [1.795, 7.666, 23.543], [1.793, 4.166, 23.549], [8.302, 4.171, 21.944], [4.86, 9.339, 20.218], [1.614, 6.836, 16.024], [8.302, 0.675, 21.944], [7.043, 0.672, 23.527], [9.873, 5.876, 20.242], [1.372, 9.651, 17.905], [8.334, 9.422, 23.894], [9.752, 4.862, 16.65], [9.437, 2.46, 20.339], [4.5, 0.592, 19.14], [3.05, 4.159, 21.965], [0.644, 9.419, 23.97], [4.459, 9.417, 22.435], [8.836, 3.621, 18.058], [1.795, 0.667, 23.545], [2.485, 7.941, 17.552], [0.33, 7.672, 22.149], [8.336, 4.378, 19.869], [5.895, 9.421, 23.957], [8.334, 5.925, 23.896], [0.201, 8.104, 18.546], [8.305, 7.669, 21.942], [6.9, 6.812, 14.779], [5.864, 7.664, 17.502], [5.573, 0.671, 22.142], [6.8, 2.888, 17.394], [6.865, 9.758, 17.013], [0.477, 7.023, 10.949], [10.141, 0.862, 11.886], [8.711, 8.104, 14.136], [1.57, 2.415, 19.943], [10.356, 0.57, 18.323], [9.738, 1.083, 15.832], [4.929, 2.333, 17.954], [1.941, 6.432, 19.471], [8.786, 9.499, 16.175], [6.548, 9.642, 14.804], [1.617, 4.092, 13.792], [2.91, 5.731, 15.241], [0.365, 10.454, 13.94], [8.377, 4.051, 13.451], [2.754, 4.386, 18.988], [10.28, 3.045, 12.639], [1.618, 0.021, 16.075], [8.567, 6.463, 17.491], [4.379, 7.437, 13.805]]}, "structure_after_r2SCAN": {"cell_angstrom": [10.5, 10.5, 29.0], "elements": "O O O O O Si Si O Si Si Si O Si Si O O O Si O Si Si O O Si Si Si O O O O O Si O O O O O O O O Si O O O Si O O O O O O O O Si O O O Si Si O Si Si Si O Si O Si O O O O O Hf O O O Hf O Hf O O O O O O O Hf O O O Hf Hf O O O O Hf O O O O O O Hf Hf O Hf O Hf O O Hf O O Hf Hf O O Hf O Hf O Hf O Hf O Hf O O Hf O Hf O O Hf O O O O O O O Hf Hf O La La Ba O La O La O O La O O La O O O O Ba", "tags": "1010110000001111001011010011000100110011101000010101110010110100101101102112222212121122122122212121111111122221112221122112111222121212212112111111111111111111111", "positions_angstrom": [[2.982, 7.874, 10.8], [6.463, 9.793, 5.027], [8.752, 7.581, 9.984], [7.145, 3.904, 5.408], [6.649, 4.395, 12.198], [9.065, 1.0, 8.631], [5.062, 9.721, 5.865], [4.737, 3.018, 5.951], [2.286, 0.317, 5.945], [1.471, 7.931, 7.214], [6.609, 5.971, 8.3], [3.157, 4.156, 7.681], [3.133, 6.277, 11.066], [9.568, 6.44, 10.82], [1.288, 8.214, 8.777], [2.495, 5.846, 12.437], [5.326, 6.929, 7.926], [5.747, 4.28, 6.143], [4.748, 6.079, 11.298], [3.699, 2.698, 7.141], [1.462, 8.348, 10.379], [5.004, 3.675, 10.29], [3.79, 0.089, 5.309], [5.828, 4.897, 10.951], [8.681, 3.822, 5.976], [6.807, 9.943, 8.294], [9.29, 10.247, 9.661], [3.428, 10.469, 13.425], [4.597, 8.189, 5.755], [6.177, 4.528, 7.694], [0.676, 4.201, 8.32], [4.117, 2.382, 9.926], [8.748, 3.639, 7.596], [8.982, 10.395, 5.088], [8.55, 9.36, 11.966], [6.774, 5.675, 9.861], [1.889, 9.407, 6.656], [8.011, 6.479, 7.579], [9.583, 2.31, 9.517], [7.464, 0.974, 8.406], [2.175, 4.205, 8.953], [4.516, 2.015, 8.36], [9.039, 6.229, 12.316], [9.978, 0.842, 7.304], [9.97, 1.032, 5.688], [5.452, 10.163, 7.404], [8.366, 7.775, 5.265], [2.525, 2.878, 9.863], [2.732, 6.909, 6.961], [5.758, 1.223, 13.285], [0.962, 0.732, 5.08], [1.143, 9.763, 10.999], [3.435, 2.574, 13.214], [2.112, 10.04, 14.326], [9.45, 2.54, 5.329], [2.49, 1.681, 6.818], [8.436, 1.323, 13.499], [7.912, 9.303, 5.606], [4.218, 1.288, 12.751], [6.847, 9.281, 9.755], [9.066, 6.73, 6.32], [8.357, 9.075, 10.413], [4.341, 6.862, 6.616], [4.889, 5.607, 5.711], [7.047, 0.786, 14.172], [9.337, 5.275, 5.638], [9.707, 3.855, 8.891], [4.269, 1.238, 11.081], [0.046, 7.358, 6.65], [2.543, 5.518, 9.769], [9.438, 4.992, 10.007], [7.828, 9.237, 7.24], [10.16, 9.505, 22.176], [2.198, 8.439, 14.457], [10.684, 6.258, 14.925], [0.773, 0.755, 21.897], [7.492, 7.755, 23.267], [6.34, 2.505, 23.706], [4.901, 2.503, 22.187], [3.532, 9.496, 23.649], [2.996, 0.287, 18.795], [1.088, 6.005, 23.712], [1.247, 5.629, 17.303], [6.341, 6.008, 23.706], [10.754, 3.387, 15.378], [10.023, 9.498, 20.132], [7.492, 4.256, 23.272], [3.531, 6.0, 23.66], [7.718, 6.348, 19.554], [0.774, 4.253, 21.9], [10.157, 2.505, 22.179], [9.399, 7.713, 19.202], [3.495, 0.753, 21.701], [6.02, 4.253, 21.891], [3.532, 2.496, 23.665], [7.875, 9.038, 18.777], [10.159, 6.005, 22.175], [4.683, 2.427, 20.094], [1.088, 2.502, 23.716], [8.03, 4.362, 15.676], [7.837, 1.038, 18.049], [6.021, 4.79, 17.304], [7.228, 1.475, 15.684], [5.053, 4.143, 19.026], [7.158, 6.183, 16.408], [7.09, 3.502, 19.294], [9.234, 0.694, 19.436], [6.022, 7.751, 21.881], [4.903, 6.001, 22.186], [3.498, 7.741, 21.701], [8.779, 2.509, 23.644], [6.205, 7.722, 19.345], [5.385, 10.308, 17.251], [4.956, 6.159, 19.867], [2.24, 7.75, 23.286], [2.239, 4.25, 23.292], [8.748, 4.255, 21.687], [5.294, 9.438, 19.989], [1.986, 6.907, 15.833], [8.748, 0.759, 21.687], [7.489, 0.756, 23.27], [10.294, 5.955, 19.99], [1.789, 9.728, 17.691], [8.779, 9.506, 23.637], [10.114, 4.957, 16.438], [9.858, 2.534, 20.083], [4.913, 0.68, 18.91], [3.496, 4.243, 21.708], [1.089, 9.503, 23.714], [4.905, 9.501, 22.178], [9.213, 3.681, 17.82], [2.241, 0.751, 23.288], [2.892, 8.014, 17.343], [0.776, 7.756, 21.892], [8.747, 4.445, 19.626], [6.34, 9.505, 23.7], [8.78, 6.009, 23.639], [0.589, 8.184, 18.268], [8.75, 7.753, 21.685], [7.191, 6.907, 14.604], [6.257, 7.764, 17.317], [6.018, 0.755, 21.885], [7.164, 2.966, 17.171], [7.212, 9.814, 16.814], [0.537, 7.101, 10.939], [10.294, 0.959, 11.781], [9.048, 8.14, 13.99], [1.977, 2.484, 19.664], [10.75, 0.653, 18.08], [10.087, 1.172, 15.707], [5.303, 2.417, 17.716], [2.339, 6.516, 19.248], [9.116, 9.57, 15.98], [6.866, 9.719, 14.616], [1.896, 4.109, 13.699], [3.306, 5.833, 15.081], [0.677, 10.572, 13.786], [8.576, 4.089, 13.29], [3.145, 4.474, 18.755], [10.527, 3.145, 12.492], [1.999, 0.104, 15.885], [8.931, 6.562, 17.249], [4.724, 7.596, 13.627]]}, "run_times": ["melt and quench of 2 cells with the learned potential PET-MAD, 64 runs (163 atoms): 2,052 to 6,384 s each on 4 vCPUs (AMD EPYC, Intel Xeon).", "r²SCAN relaxation, 128 runs (163 atoms): 150 to 1,364 s each on 16 vCPUs (AMD EPYC, Intel Xeon).", "HSE06 single point, 4 runs (163 atoms): 572 to 714 s each on 16 vCPUs (AMD EPYC)."]}